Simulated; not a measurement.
{"formula": "SrV3O7", "space_group": "Pmmn", "property": "thermal expansion", "method": {"name": "harmonic phonons by finite displacements in r²SCAN+U", "program": "Our DFT code for the forces and phonopy 4.13 for the interpolation, with our own scripts for the force constants and sums", "known_error": "In our tests of r²SCAN, 11 of 136 crystals with a measured structure had an imaginary mode, and in 7 crystals whose lowest mode was at 20i to 73i cm⁻¹, VASP's lay within 9 cm⁻¹ of it."}, "notes": ["Wavevectors q are in the reciprocal axes of the conventional cell.", "The remaining notes are on the crystal's structure and ground state.", "r²SCAN+U can choose the wrong magnetic order, or give one to a crystal that really has none.", "A U can give moments to a compound with one d electron that really has none, as it does the metal SrVO₃, and VO₂, whose ions really pair."], "values": {"mean_linear_expansion_at_300_K_1e-6_per_K": null}, "structure": {"origin_choice": 2, "cell": {"a": 5.271, "b": 10.495, "c": 5.398}, "sites": [["Sr", "2a", 0.25, 0.25, 0.1447], ["V", "2b", 0.25, 0.75, 0.4091], ["V", "4e", 0.25, 0.0166, 0.6221], ["O", "2b", 0.25, 0.75, 0.108], ["O", "4e", 0.25, 0.0489, 0.9146], ["O", "8g", 0.0132, 0.6205, 0.5382]], "relaxed_in": "r²SCAN+U (U = 1 eV on V)", "starting_structure": "a measured one from the Crystallography Open Database"}, "ground_state": {"method": "r²SCAN+U", "program": "our DFT code", "energy_above_hull_meV_per_atom": 10, "magnetic_order": "antiferromagnetic"}, "notes_on_the_results": {"notes": ["No expansion was calculated, since the quasi-harmonic approximation needs every phonon to be real.", "There are imaginary modes at 1 of the 8 wavevectors that were calculated. The lowest calculated mode is 24i cm⁻¹ at q = (0, 0, 1/2). It has 42% of its kinetic energy on Sr, 32% on V and 26% on O, and moves the atoms mostly along a. O moves furthest. So the crystal would probably distort at 0 K, unless zero-point motion prevents it. Heat can make such a structure stable, which harmonic phonons can't show."]}, "run_times": {"this_property": ["Our DFT code, r²SCAN+U single point, 87 runs (spin-polarised): from 28 s (22 atoms, 96 k-points) to 2.0 min (44 atoms, 48 k-points) on 16 vCPUs (AMD EPYC), summing to 1.9 h.", "Our DFT code, PBEsol+U single point, 5 runs (22 atoms, spin-polarised): from 8 s (18 k-points, light settings) to 1.9 min (144 k-points) on 4 vCPUs, summing to 3.7 min.", "Our DFT code, PBEsol+U search for the lowest filling of the orbitals, 2 runs (22 atoms, 8 k-points, spin-polarised, light settings): 6 to 7 s each on 4 vCPUs (Intel Xeon 6975P-C).", "Our DFT code, PBEsol+U relaxation (22 atoms, 36 k-points, spin-polarised, 6 steps): 47 s on 4 vCPUs (Intel Xeon 6975P-C).", "Our DFT code, PBEsol+U single point with band energies (22 atoms, 144 k-points, bands at 73 k-points, spin-polarised): 36 s on 16 vCPUs (AMD EPYC).", "Our DFT code, PBEsol+U single point with band energies, 2 runs (22 atoms, 144 k-points, spin-polarised): 38 s (bands at 7 k-points) and 60 s (bands at 25 k-points) on 4 vCPUs (AMD EPYC 9R45).", "Our DFT code, PBEsol+U DFPT permittivity and Born charges with their ground state (22 atoms, 48 k-points, 192-point k-mesh for the field's response in a reduced basis, spin-polarised): 3.8 min on 16 vCPUs (AMD EPYC).", "phonopy, phonon spectrum and thermal properties from given force constants (22 atoms): 5 s on 4 vCPUs (AMD EPYC).", "phonopy, phonon density of states from given force constants (22 atoms): 2 s on 4 vCPUs (AMD EPYC).", "Together these used 32 vCPU-hours."]}}